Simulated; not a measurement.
{"property": "energy of a planar fault", "host": "Al3Sc", "host_structure": "L1₂", "fault": "antiphase boundary on (1 1 1), with a shift of 1/2[1 -1 0]", "series": ["The antiphase boundary on (1 1 1), with a shift of 1/2[1 -1 0] in L1₂ crystals", "Planar faults in L1₂ Al3Sc"], "definition": "The energy is the excess over the perfect crystal, for each unit of the fault's area.", "method": "r²SCAN, with plane waves and PAW, in a periodic cell of 40 atoms with no vacuum, and one fault in its 24 Å. The learned potential PET-MAD relaxed 4 shaken starts, and 4 in cells doubled in the plane. r²SCAN relaxed the ideal structure, the potential's lowest and a shake of the best, with the atoms and the cell's third vector free. No atom was added or removed. The plane waves faded out smoothly about a cutoff of 330 eV, with Gaussian smearing of 0.2 eV, and energies are taken to zero width. It was relaxed on 7×7×2 k-points, and its energy is on 14×14×4. The DFT code's search for lower electronic states ran on each final structure, on the coarser mesh, and included magnetic ones. PBEsol, RPBE and LDA repeated it as single points on r²SCAN's structures, at 300, 300 and 300 eV. The structures were scaled by 0.996 for PBEsol, 1.013 for RPBE and 0.987 for LDA, which brings the pure host to that functional's own volume. There is no spin–orbit coupling, and no vibration or temperature. Neighbours are listed out to 3.53 Å, or to 1.22 times the nearest one's distance if that is more.", "known_errors": "This method missed its check against measurements. On 15 faults in eight ordered metals the median error was 41% (57 mJ/m²), 13 were too high, seven of them twofold or more, and only 52 of 75 pairs were in the right order. Cells half as long again moved 14 faults' energies by 1.2 mJ/m² (0.5%) on average, and at most by 9 (2.5%). A search with about three times the starts changed none of 19 boundaries drawn at random. A metal's expansion is an estimate, corrected by the finer mesh's stress and a guessed stiffness, and can differ by 0.05 Å from its relaxed structure's.", "fault_energy_mJ_per_m2": {"r2SCAN": 603, "PBEsol": 560, "RPBE": 487, "LDA": 609}, "agreement": "The methods agree on the sign. They span 122, or 22% of their mean size.", "at_the_fault_r2SCAN": {"energy_for_each_cell_of_the_plane_meV": 1089.3, "area_of_that_cell_ang2": 28.93, "on_the_coarser_mesh_mJ_per_m2": 620, "expansion_along_the_normal_ang": 0.19, "nearest_inequivalent_atoms": [{"element": "Al", "height_ang": -3.53, "neighbours_ang": "1 Sc at 2.831, 1 Al at 2.871, 1 Al at 2.881, 2 Sc at 2.888, 1 Sc at 2.891, 2 Al at 2.897, 2 Al at 2.907, 1 Al at 2.945, 1 Al at 2.966", "bader_charge_e": -0.44}, {"element": "Al", "height_ang": -3.53, "neighbours_ang": "1 Sc at 2.818, 2 Al at 2.871, 1 Sc at 2.880, 2 Sc at 2.890, 2 Al at 2.903, 2 Al at 2.909, 2 Al at 2.991", "bader_charge_e": -0.42}, {"element": "Sc", "height_ang": -3.52, "neighbours_ang": "6 Al at 2.890, 3 Al at 2.907, 1 Al at 2.928, 2 Al at 2.985", "bader_charge_e": 1.28}, {"element": "Sc", "height_ang": -1.25, "neighbours_ang": "1 Al at 2.818, 2 Al at 2.831, 4 Al at 2.893, 2 Al at 2.902, 2 Al at 3.035, 1 Sc at 3.129", "bader_charge_e": 1.25}, {"element": "Al", "height_ang": -1.1, "neighbours_ang": "1 Al at 2.868, 2 Al at 2.882, 2 Sc at 2.894, 2 Al at 2.898, 2 Al at 2.921, 1 Sc at 2.928, 2 Al at 2.945", "bader_charge_e": -0.26}, {"element": "Al", "height_ang": -1.05, "neighbours_ang": "1 Al at 2.796, 2 Al at 2.881, 1 Sc at 2.891, 2 Al at 2.899, 1 Sc at 2.902, 1 Al at 2.921, 1 Al at 2.966, 1 Sc at 2.985, 1 Al at 2.991, 1 Sc at 3.035", "bader_charge_e": -0.46}, {"element": "Al", "height_ang": 1.25, "neighbours_ang": "1 Al at 2.796, 2 Al at 2.881, 1 Sc at 2.891, 2 Al at 2.899, 1 Sc at 2.902, 1 Al at 2.921, 1 Al at 2.966, 1 Sc at 2.985, 1 Al at 2.991, 1 Sc at 3.035", "bader_charge_e": -0.46}, {"element": "Al", "height_ang": 1.3, "neighbours_ang": "1 Al at 2.868, 2 Al at 2.882, 2 Sc at 2.894, 2 Al at 2.898, 2 Al at 2.921, 1 Sc at 2.928, 2 Al at 2.945", "bader_charge_e": -0.26}, {"element": "Sc", "height_ang": 1.45, "neighbours_ang": "1 Al at 2.818, 2 Al at 2.831, 4 Al at 2.893, 2 Al at 2.902, 2 Al at 3.035, 1 Sc at 3.129", "bader_charge_e": 1.25}, {"element": "Sc", "height_ang": 3.72, "neighbours_ang": "6 Al at 2.890, 3 Al at 2.907, 1 Al at 2.928, 2 Al at 2.985", "bader_charge_e": 1.29}]}, "starts_on_the_coarser_mesh_r2SCAN": [{"start": "the ideal structure", "atoms": 40, "energy_mJ_per_m2": 620, "sideways_move_from_the_ideal_ang": 0.14, "ended": "as the one given"}, {"start": "the potential's lowest", "atoms": 40, "energy_mJ_per_m2": 620, "sideways_move_from_the_ideal_ang": 0.14}, {"start": "a shake of the best", "atoms": 40, "energy_mJ_per_m2": 620, "sideways_move_from_the_ideal_ang": 0.14}], "perfect_crystal_r2SCAN": {"space_group": "Pm-3m (221)", "unstrained_cell_to_which_the_indices_refer": {"a_ang": 4.087, "b_ang": 4.087, "c_ang": 4.087, "alpha": 90.0, "beta": 90.0, "gamma": 90.0}, "bulk_modulus_at_fixed_shape_and_sites_GPa": 94, "atoms": [{"element": "Al", "neighbours_ang": "8 Al at 2.890, 4 Sc at 2.890", "bader_charge_e": -0.42}, {"element": "Sc", "neighbours_ang": "12 Al at 2.890", "bader_charge_e": 1.26}]}, "structure_r2SCAN": {"space_group": "C2/m (12)", "cell_ang": [[5.779, 0.0, 0.0], [2.89, 5.005, 0.0], [-1.324, -0.765, 23.814]], "atoms_ang": ["Al 4.276 4.136 1.202", "Al 5.720 1.635 1.202", "Al 7.165 4.137 1.204", "Sc 2.831 1.634 1.201", "Al 4.272 0.801 3.569", "Al 2.829 3.299 3.569", "Al 1.388 0.801 3.567", "Sc 5.720 3.302 3.554", "Al 1.384 2.469 5.927", "Al 2.830 -0.036 5.927", "Al 4.282 2.472 5.931", "Sc -0.060 -0.035 5.941", "Al 4.268 4.137 8.301", "Al 5.717 1.627 8.301", "Al 7.176 4.143 8.299", "Sc 2.828 1.633 8.306", "Al 4.294 0.816 10.774", "Al 2.854 3.311 10.774", "Al 1.396 0.806 10.723", "Sc 5.738 3.313 10.575", "Al 2.930 0.018 13.081", "Al 1.481 2.529 13.081", "Al 0.048 0.028 13.132", "Sc 4.376 2.526 13.280", "Al 5.847 1.702 15.554", "Al 4.398 4.212 15.554", "Al 2.938 1.696 15.557", "Sc 7.286 4.207 15.549", "Al 2.951 3.370 17.928", "Al 4.394 0.871 17.928", "Al 5.832 3.367 17.925", "Sc 1.505 0.869 17.914", "Al 2.953 0.033 20.286", "Al 1.505 2.540 20.286", "Al 0.057 0.033 20.288", "Sc 4.395 2.537 20.301", "Al 5.838 1.703 22.653", "Al 4.394 4.205 22.653", "Al 2.949 1.702 22.652", "Sc 7.283 4.205 22.654"]}, "run_times": ["r²SCAN relaxation of the perfect crystal, in the DFT code (4 atoms): 14 s on 8 vCPUs (AMD EPYC).", "a search of a boundary's structures on the learned potential PET-MAD (40 atoms): 36 s on 16 vCPUs (Intel Xeon).", "r²SCAN relaxation of a fault, with single points of it and of the perfect crystal, in the DFT code (40 atoms): 307 s on 16 vCPUs (AMD EPYC).", "PBEsol search for the perfect crystal's volume, in the DFT code (4 atoms): 5 s on 8 vCPUs (AMD EPYC).", "PBEsol single points on r²SCAN's structures, in the DFT code (40 atoms): 82 s on 16 vCPUs (AMD EPYC).", "RPBE search for the perfect crystal's volume, in the DFT code (4 atoms): 6 s on 8 vCPUs (AMD EPYC).", "RPBE single points on r²SCAN's structures, in the DFT code (40 atoms): 89 s on 16 vCPUs (AMD EPYC).", "LDA search for the perfect crystal's volume, in the DFT code (4 atoms): 5 s on 8 vCPUs (AMD EPYC).", "LDA single points on r²SCAN's structures, in the DFT code (40 atoms): 73 s on 16 vCPUs (AMD EPYC)."]}